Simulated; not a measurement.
{"formula": "Ag2ZnSnTe4", "space_group": "I-4", "property": "point defect", "of": {"defect": "Sb on Sn's site"}, "method": {"name": "r²SCAN+rVV10 supercell at one k-point, searched from several starting structures in PBEsol, corrected for its size, and set against HSE06's band edges", "program": "VASP 6.6.1, with our DFT code for the band edges and the permittivity, and pydefect 0.10.1 for the correction"}, "notes": ["The remaining notes are on the crystal's structure and ground state.", "The ground state's two gaps alone don't show whether spin–orbit coupling has inverted the bands.", "r²SCAN+rVV10 puts Cu's and Ag's filled d levels too high, so such a compound's gap is typically 0.6 to 1.1 eV too narrow, and can close.", "With spin–orbit coupling a gap in r²SCAN+rVV10 is usually too narrow, unless the bands are inverted, so it needn't be nearer the real one than the gap without."], "caution": "Some of these results are doubtful; see the notes after them.", "values": {"host_band_gap_eV": 0.88, "stable_charges": [1, 0, -1], "transition_levels": [{"charges": "+1/0", "above_valence_band_eV": 0.34, "below_conduction_band_eV": 0.54}, {"charges": "0/-1", "above_valence_band_eV": 0.8, "below_conduction_band_eV": 0.08}], "formation_energy_with_fermi_level_at_valence_band_top_eV": {"+1": 0.43, "0": 0.77, "-1": 1.57}, "formation_energy_with_fermi_level_in_mid_gap_eV": 0.77, "growth_for_these_energies": {"favours_the_defect": "most", "chemical_potentials_from_elements_at_0_K_eV": {"Sb": -0.33, "Sn": -0.71}, "in_equilibrium_with": ["the phases into which the crystal would decompose, in its place", "elemental Te", "solid Ag₂Te from the Materials Project", "solid AgSnTe₂ (structure by analogy)", "solid AgSb₆Te₁₀ (structure by analogy)"]}, "unpaired_electrons": {"+1": 0, "0": 1, "-1": 0}, "capture_of_a_carrier": {"charge_before": 1, "captures": "electron", "zero_phonon_line_eV": 0.54, "relaxation_energy_eV": 0.13, "mean_phonon_energy_meV": 16, "huang_rhys_factor": 8.1, "classical_barrier_to_nonradiative_capture_eV": 0.32, "emission_peak_if_radiative_eV": 0.41, "emission_width_at_300_K_eV": 0.2}}, "structure": {"cell": {"a": 6.388, "c": 12.38}, "sites": [["Ag", "2a", 0, 0, 0], ["Ag", "2c", 0, 0.5, 0.25], ["Zn", "2b", 0, 0, 0.5], ["Sn", "2d", 0, 0.5, 0.75], ["Te", "8g", 0.241, 0.2419, 0.3806]], "relaxed_in": "r²SCAN+rVV10", "starting_structure": "a calculated one, made by putting other elements into a structure from the Materials Project or the Crystallography Open Database and relaxing it with the learned potential PET-OMat"}, "ground_state": {"method": "r²SCAN+rVV10", "program": "our DFT code", "energy_above_hull_meV_per_atom": 18, "magnetic_order": "none"}, "notes_on_the_results": {"notes": ["Charges from +1 to −1 were calculated, in a supercell of 48 atoms whose images lie 11.8 Å apart. There, at one mean-value k-point, away from Γ, VASP relaxed ten defect structures with PBEsol, and then, with r²SCAN+rVV10, the best at each charge that the defect held. A relaxation stops, often at its first step in the second functional, once it is predicted to gain under 4 meV more in the first or 8 meV in the second, and that gain is counted. One that runs out of steps may have up to 50 meV left. The size correction (after Kumagai and Oba) uses a static permittivity of 11.2 to 11.9 by axis, from our DFT code's perturbation theory with r²SCAN. That functional gives this crystal a direct gap of only 0.45 eV, so the permittivity is a rough one, from a coarse k-mesh that avoids the points of high symmetry.", "Aligned by the mean electrostatic potential, HSE06's valence-band top lies 0.27 eV below r²SCAN+rVV10's, and its conduction-band bottom 0.19 eV above r²SCAN+rVV10's, whose gap is 0.42 eV with the supercell's settings. These values leave out spin–orbit coupling, which narrows the ground state's gap by 0.18 eV. Unless it is said below, a deep level stays put while those edges move, so its depth changes by that edge's shift.", "At a charge of +1, it has 4 Te at 2.81 Å, where Sn had 4 Te at 2.78 Å. At a charge of 0, with one unpaired electron and 75% of the atoms' spin on four Te and one Sb, it has 4 Te at 2.87 Å, where Sn had 4 Te at 2.78 Å. At a charge of −1, it has 4 Te at 2.96 Å, where Sn had 4 Te at 2.78 Å.", "These energies put the crystal 18 meV per atom above its competing phases of other formulas, which is within the functional's error, so it is taken as level with them, which narrows the chemical potentials' range or fixes them.", "At a charge of +1 the defect can capture an electron from the conduction-band bottom, which frees 0.54 eV. The atoms then move, by 2.4 amu^½ Å in mass-weighted distance, and give 0.13 eV to phonons, so the emission peaks at 0.41 eV. Of that relaxation, 0.03 eV is the correction for the cell's size, mostly for the ions' polarisation beyond it. The motion and its forces are only those within the cell. By the forces that set off that motion, the phonons' mean energy is 16 meV, and so the Huang–Rhys factor is 8.1. That makes the band 0.11 eV wide at half its height in the cold, and 0.20 eV at 300 K. The two states' parabolas cross 0.32 eV up, which is the classical barrier to capture without light. Any error in HSE06's gap passes into these energies. Stiff modes rule the phonons' mean energy, so the Huang–Rhys factor is a lower bound. In our tests in GaN, this method's emission peaks were 0.15 to 0.9 eV too low.", "Not every starting structure settled in the search for a distortion that traps an electron at a charge of +1, so a lower state at a charge of 0 may have been missed.", "The level (0/−1) lies inside r²SCAN's own conduction band, and would leave the gap if it moved with that edge to HSE06's. The level (0/−1) lies so near the conduction-band bottom that the charge −1 may not be stable. Only the nearest neighbours are listed, so longer bonds may be left out."], "on_the_method": {"known_error": "Twenty donors' levels were 0.15 eV from measured ones on average, but the seven deeper than 0.1 eV were 0.4 off and the worst 1.4; formation energies were 0.5 eV off for Schottky and Frenkel pairs, nearly all in halides, and a like calculation of neutral oxygen vacancies was 0.8 eV off."}}, "run_times": {"this_property": ["Our DFT code, r²SCAN single point, 2 runs (8 atoms): 10 s (36 k-points) and 22 s (144 k-points) on 4 vCPUs.", "Our DFT code, r²SCAN single point with band energies, 2 runs (8 atoms, 5×5×5 k-mesh): 15 s (bands at 3 k-points) and 41 s (bands at 80 k-points) on 4 vCPUs.", "Our DFT code, HSE06 single point with band energies (8 atoms, 75 k-points, bands at 1 k-point): 80 s on 16 vCPUs (AMD EPYC).", "Our DFT code, HSE06 single point (8 atoms, 75 k-points): 65 s on 16 vCPUs (AMD EPYC).", "Our DFT code, r²SCAN single point with band energies (8 atoms, 75 k-points, bands at 4 k-points): 7 s on 4 vCPUs (Intel Xeon 6975P-C).", "Our DFT code, r²SCAN DFPT permittivity and Born charges with their ground state (8 atoms, 32 k-points): 1.8 min on 16 vCPUs (AMD EPYC).", "Our DFT code, r²SCAN DFPT Γ-point phonons with their ground state (8 atoms, 32 k-points): 62 min on 4 vCPUs (Intel Xeon Platinum 8488C).", "pydefect, finite-size charge corrections, 11 runs: 2 to 3 s each on 4 vCPUs (AMD EPYC), summing to 30 s.", "Its runs, timed or not, include those on the perfect crystal, and any on an element, but not those behind its hull of competing phases."]}}